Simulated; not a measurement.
{"material": "amorphous Sb₉Ga₇Se₅₈.₈Te₂₅.₂", "family": "chalcogenide glasses", "design": {"Ge": 0, "As": 0, "Sb": 9, "Si": 0, "Ga": 7, "chalcogens": {"Se": 70, "Te": 30}}, "nominal_atomic_percent": {"Sb": 9, "Ga": 7, "Se": 58.8, "Te": 25.2}, "method": "One small cell of this glass, which a learned potential quenched from the melt. r²SCAN-D3 in the DFT code relaxed the atoms without spin, in a cell whose volume the potential had set, and HSE06 was run on the result. A gap lies between a cell's highest filled and lowest empty levels at Γ. The gap without tail states leaves about four orbitals per hundred atoms out of each band. The formation energy is from the elements' crystals, with no correction. The quench is many orders of magnitude faster than any real melt's, and the glass has no hydrogen or pores, so a deposited film may be denser or lighter. This composition may crystallise or unmix when it is really melted. In tests r²SCAN-D3 lowered the potential's resting cells by 20 to 75 meV/atom, so the potential's structures are approximate. No glass with Sb and without Ge was compared with measurements. In such selenides this potential has given Sb four Se at 2.72 Å, where measured Ge–Ga–Sb–Se glasses have three at 2.58 Å, so this network may be its artefact.", "check_against_measurements": "None of these values has been checked against measurements.", "atoms_in_the_cell": {"Ga": 5, "Sb": 7, "Se": 46, "Te": 20}, "shows_crystalline_order": false, "formation_energy_ev_per_atom": -0.067, "relaxation": {"converged": true, "steps": 36, "energy_change_ev": -4.552, "largest_force_left_ev_per_angstrom": 0.058}, "structure_from_the_learned_potential": {"cubic_cell_side_angstrom": 13.51, "positions_angstrom": {"Ga": [[2.56, 3.248, 2.457], [11.441, 4.474, 9.576], [4.964, 3.985, 9.079], [10.503, 7.827, 8.842], [5.476, 11.719, 0.82]], "Sb": [[2.008, 13.261, 0.939], [6.117, 2.14, 6.547], [12.761, 13.19, 11.989], [2.069, 1.063, 7.348], [12.933, 1.012, 3.481], [10.851, 10.161, 11.462], [7.504, 6.323, 7.215]], "Se": [[3.902, 1.634, 3.717], [2.336, 5.196, 3.862], [8.121, 8.025, 9.026], [13.389, 10.57, 11.692], [5.936, 8.397, 4.806], [11.635, 7.894, 0.87], [0.244, 3.722, 9.301], [7.056, 10.369, 13.08], [3.212, 10.785, 0.699], [10.323, 4.604, 7.405], [11.237, 6.704, 6.815], [5.101, 7.391, 6.777], [0.539, 2.403, 1.504], [7.801, 3.042, 13.313], [6.028, 11.517, 3.159], [10.362, 9.836, 0.762], [7.185, 3.16, 8.679], [4.989, 6.281, 9.776], [5.932, 5.938, 11.924], [13.044, 12.422, 1.237], [3.995, 3.899, 0.616], [7.64, 3.759, 5.05], [13.236, 9.168, 6.095], [7.156, 6.053, 1.942], [4.061, 3.74, 6.822], [2.976, 9.243, 3.6], [11.943, 2.334, 12.393], [3.823, 2.469, 10.511], [7.867, 4.636, 11.561], [13.192, 2.843, 5.428], [12.621, 0.27, 9.338], [0.536, 5.685, 13.49], [4.581, 11.325, 7.413], [0.764, 12.496, 8.336], [10.423, 2.55, 10.672], [2.0, 7.467, 0.24], [11.254, 10.083, 8.778], [10.119, 12.605, 11.701], [1.849, 0.286, 11.959], [8.185, 7.756, 5.097], [2.586, 9.277, 8.994], [10.733, 6.956, 2.848], [9.366, 0.923, 7.338], [11.345, 6.552, 10.754], [5.101, 0.406, 13.441], [10.581, 1.877, 2.613]], "Te": [[11.173, 13.123, 6.065], [12.628, 10.528, 4.024], [0.761, 7.711, 9.925], [9.467, 5.065, 1.667], [8.229, 12.621, 8.794], [7.182, 0.881, 12.067], [13.361, 5.079, 4.223], [2.328, 4.086, 12.218], [9.599, 13.137, 1.978], [9.923, 10.831, 5.228], [2.369, 13.361, 4.7], [7.091, 11.295, 6.667], [1.284, 5.689, 8.106], [0.841, 8.602, 2.318], [4.367, 0.063, 8.73], [6.062, 4.017, 3.05], [5.986, 10.565, 10.8], [3.291, 10.243, 11.375], [2.235, 8.541, 5.982], [7.244, 0.212, 3.309]]}}, "structure_relaxed_by_dft": {"cubic_cell_side_angstrom": 13.51, "positions_angstrom": {"Ga": [[2.744, 3.065, 2.761], [11.337, 4.45, 9.664], [4.782, 3.56, 8.98], [10.259, 7.772, 8.944], [5.894, 11.473, 0.352]], "Sb": [[1.701, 13.271, 1.283], [6.146, 1.905, 6.55], [12.536, 13.194, 11.992], [2.112, 1.144, 7.599], [12.778, 1.031, 3.667], [10.471, 10.148, 11.434], [7.162, 6.079, 7.645]], "Se": [[3.92, 1.229, 3.794], [2.32, 5.166, 3.859], [7.947, 7.532, 9.554], [13.128, 10.298, 11.829], [6.302, 7.938, 4.746], [11.547, 8.499, 1.241], [0.096, 3.62, 9.359], [7.064, 10.132, 12.22], [3.715, 10.345, 0.251], [10.021, 4.608, 7.611], [10.968, 6.67, 6.895], [5.182, 7.781, 6.813], [0.714, 2.247, 1.752], [7.421, 2.954, 12.942], [6.782, 11.069, 2.569], [9.841, 10.005, 1.602], [7.118, 2.883, 8.767], [4.67, 5.84, 9.683], [5.657, 5.913, 11.824], [12.658, 12.611, 1.51], [4.112, 3.757, 0.901], [7.673, 4.111, 4.179], [13.212, 9.39, 6.487], [7.218, 6.833, 1.416], [4.19, 3.597, 6.638], [2.843, 9.331, 4.05], [11.728, 2.248, 12.646], [3.592, 1.753, 9.972], [7.741, 4.827, 11.525], [12.988, 2.882, 5.83], [12.527, 13.505, 9.312], [0.739, 5.542, 0.023], [5.384, 11.734, 5.868], [1.072, 12.515, 8.732], [10.258, 2.664, 10.872], [2.095, 7.476, 0.061], [10.611, 10.126, 8.844], [9.921, 12.64, 11.813], [1.784, 0.171, 12.277], [8.475, 7.366, 5.543], [2.946, 8.919, 9.75], [10.984, 6.688, 2.671], [9.732, 1.013, 6.529], [11.407, 6.609, 10.756], [5.455, 0.313, 0.184], [10.506, 2.329, 2.998]], "Te": [[11.65, 12.883, 6.151], [13.124, 10.597, 4.197], [0.433, 7.953, 10.057], [9.323, 5.57, 1.119], [8.385, 13.15, 8.224], [6.539, 0.978, 11.519], [0.3, 5.196, 5.394], [2.348, 3.871, 12.56], [9.575, 0.721, 1.293], [10.344, 11.05, 4.187], [2.057, 13.325, 4.818], [7.539, 10.876, 6.991], [1.31, 5.626, 8.497], [1.139, 8.598, 2.172], [4.632, 13.298, 7.914], [5.881, 5.432, 3.33], [5.75, 11.254, 10.406], [2.892, 10.916, 11.386], [2.096, 8.36, 6.252], [7.902, 13.208, 3.356]]}}, "run_times": ["a learned potential's quench at 0.5 K/ps in LAMMPS, 4 melts to a run, 4 runs (400 to 401 atoms): 4,164 to 7,686 s each on 4 vCPUs (AMD EPYC, Intel Xeon).", "a learned potential's quench of 6 small cells in LAMMPS (78 atoms): 258 s on 4 vCPUs (AMD EPYC).", "r²SCAN-D3 relaxation, 6 runs (78 to 82 atoms): 207 to 572 s each on 16 vCPUs (AMD EPYC, Intel Xeon).", "r²SCAN-D3 single point, 6 runs (78 to 82 atoms): 8 to 27 s each on 16 vCPUs (AMD EPYC, Intel Xeon).", "HSE06 single point, 6 runs (78 to 82 atoms): 32 to 102 s each on 16 vCPUs (AMD EPYC, Intel Xeon)."]}